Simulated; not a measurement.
{"formula": "Mg3TeO6", "space_group": "R-3", "property": "point defect", "of": {"defect": "interstitial Mg"}, "method": {"name": "HSE06 supercell at one k-point, with the atoms held where r²SCAN left them after a search in PBEsol, and corrected for its size", "program": "VASP 6.6.1, with our DFT code for the band gap and the permittivities, and pydefect 0.10.1 for the correction", "known_error": "This sort of defect wasn't checked systematically, but donors' levels deeper than 0.1 eV were 0.3 eV from measured ones on average, and anion vacancies' 0.5 eV."}, "notes": ["Charges from +2 to 0 were calculated, in a supercell of 80 atoms whose images lie 10.3 Å apart. There, at one mean-value k-point, away from Γ, VASP relaxed seven defect structures with PBEsol, and then, with r²SCAN, the best at each charge that the defect held. A relaxation stops, often at its first step in the second functional, once it is predicted to gain under 4 meV more in the first or 8 meV in the second, and that gain is counted. One that runs out of steps may have up to 50 meV left. The size correction (after Kumagai and Oba) uses a static permittivity of 7.6 to 9.2 by axis.", "VASP then ran HSE06 on three of the defect's structures and on the perfect cell, with the atoms held. Those are the states that were stable in r²SCAN or might become so, and the hybrid hasn't tested any other charge. The valence-band top is the perfect cell's highest level, moved by r²SCAN's step from its k-point to the true top, and the gap of 5.1 eV is HSE06's by our DFT code. These values leave out spin–orbit coupling, which hardly changes the ground state's gap.", "Only its likeliest places were calculated, so a lower one may have been missed. Only the nearest neighbours are listed, so longer bonds may be left out.", "The remaining notes are on the crystal's structure and ground state.", "The gap in r²SCAN is typically 20 to 30% too narrow, by our tests."], "caution": "Some of these results are doubtful; see the notes after them.", "values": {"host_band_gap_eV": 5.1, "stable_charges": [2, 1, 0], "further_charges_may_be_stable": true, "transition_levels": [{"charges": "+2/+1", "above_valence_band_eV": 4.12, "below_conduction_band_eV": 0.99}, {"charges": "+1/0", "above_valence_band_eV": 4.21, "below_conduction_band_eV": 0.89}]}, "structure": {"cell": {"a": 8.6, "c": 10.323}, "sites": [["Mg", "18f", 0.0404, 0.2654, 0.2111], ["Te", "3a", 0, 0, 0], ["Te", "3b", 0, 0, 0.5], ["O", "18f", 0.025, 0.1857, 0.8844], ["O", "18f", 0.0291, 0.2017, 0.4006]], "relaxed_in": "r²SCAN", "starting_structure": "a calculated one from the Materials Project"}, "ground_state": {"method": "r²SCAN", "program": "our DFT code", "energy_above_hull_meV_per_atom": 0, "magnetic_order": "none"}, "notes_on_the_results": {"notes": ["As the Fermi level rises through the gap, the defect's charge goes from +2 to +1, then 0. (+2/+1) lies 4.12 eV above the valence-band top and 0.99 eV below the conduction-band bottom. (+1/0) lies 4.21 eV above the valence-band top and 0.89 eV below the conduction-band bottom. No negative state was found to be stable in the gap.", "Counting from the valence-band top, the study from r²SCAN's energies, in the same gap, has (+2/+1) at 4.16 eV; (+1/0) at 4.16 eV.", "At a charge of +2, it has 6 O at 1.99 to 2.08 Å. At a charge of +1, with one unpaired electron and 93% of the atoms' spin on one Te and six O, it has 6 O at 1.99 to 2.09 Å. At a charge of 0, it has 6 O at 2.00 to 2.17 Å.", "No run was made at a negative charge, since the search stops where PBEsol shows no level of the defect's own for more electrons, so such a state isn't ruled out.", "The charge +1 is stable by only 0.04 eV, which is within this method's error, so it may not be stable at all. HSE06 often makes so wide a gap too narrow, by a few tenths of an eV or, in the widest, by over 2 eV, so levels may lie further from one edge or both than is given, and one just inside the true gap may be missed.", "The remaining notes are on the crystal's structure and ground state.", "Learned potentials relaxed some other structures of this formula and put them higher, and DFT didn't calculate them, so one may still be lower."]}, "run_times": {"this_property": ["Our DFT code, r²SCAN single point (20 atoms, 54 k-points): 5 s on 4 vCPUs (AMD EPYC 9R45).", "Our DFT code, HSE06 single point with band energies (20 atoms, 3×3×3 k-mesh, bands at 2 k-points): 34 s on 16 vCPUs (AMD EPYC).", "Our DFT code, r²SCAN single point with band energies (20 atoms, 108 k-points, bands at 4 k-points): 10 s on 4 vCPUs (AMD EPYC).", "Our DFT code, r²SCAN DFPT Γ-point phonons, permittivity and Born charges with their ground state (20 atoms, 54 k-points, further k-points of its own for the field's response): 30 s on 16 vCPUs (AMD EPYC).", "pydefect, finite-size charge corrections, 9 runs: 2 to 4 s each on 4 vCPUs (AMD EPYC), summing to 25 s.", "Its runs, timed or not, include those on the perfect crystal, and the semilocal search for the defect's structures."]}}